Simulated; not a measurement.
{"formula": "Sc4NiRh3", "space_group": "P4/mmm", "property": "plasma frequency and Fermi velocity", "method": {"name": "r²SCAN", "program": "The DFT code and BoltzTraP2 26.3.1", "known_error": "In our tests on 28 metals, its plasma frequencies missed the measured ones by 13% in the median and were mostly too high, most of all in the magnets Fe and FeSn, at 1.7 and 2.6 times the measured."}, "notes": ["BoltzTraP2 interpolated the bands from 2436 irreducible k-points. The sums over the Fermi surface are at 300 K, without spin–orbit coupling. The plasma frequency is Drude's, unscreened. All electrons are taken to have one mean free path λ, which isn't calculated. Correlations that make electrons heavier are left out."], "structure": {"cell": {"a": 3.187, "c": 12.85}, "sites": [["Sc", "2g", 0, 0, 0.1212], ["Sc", "2g", 0, 0, 0.3736], ["Ni", "1c", 0.5, 0.5, 0], ["Rh", "1d", 0.5, 0.5, 0.5], ["Rh", "2h", 0.5, 0.5, 0.2469]], "relaxed_in": "r²SCAN", "starting_structure": "a calculated one from the Alexandria database"}, "values": {"plasma_frequency_eV": 4.41, "rms_fermi_velocity_1e5_m_per_s": 5.06, "resistivity_times_mean_free_path_1e-16_ohm_m2": 14.0, "lowest_plasma_frequency_eV": 3.74, "highest_plasma_frequency_eV": 5.51, "resistivity_times_mean_free_path_along_best_axis_1e-16_ohm_m2": 9.73, "resistivity_times_mean_free_path_along_worst_axis_1e-16_ohm_m2": 18.0}, "ground_state": {"method": "r²SCAN", "program": "dft", "energy_above_hull_meV_per_atom": 7, "magnetic_order": "none"}, "notes_on_the_results": {"notes": ["The plasma frequency is 3.74 eV in the ab plane and 5.51 along c, with a root mean square of 4.41. On their own k-mesh, these sums have 0.48 states per eV and atom at the Fermi level.", "The resistivity times λ is 18.0 × 10⁻¹⁶ Ω m² in the ab plane and 9.73 along c, with a harmonic mean of 14.0."]}, "run_times": {"this_property": ["r²SCAN single point with band energies, 2 runs (8 atoms, 324 k-points): 14 s (bands at 72 k-points) and 20 s (bands at 180 k-points) on 4 vCPUs (AMD EPYC).", "r²SCAN single point with band energies, 8 runs (8 atoms, 324 k-points): from 11 s (bands at 363 k-points) to 30 s (bands at 1,218 k-points) on 16 vCPUs (AMD EPYC), summing to 2.3 min.", "BoltzTraP2, band interpolation and Boltzmann transport, 5 runs (8 atoms, 7 bands): from 7 s (363 irreducible k-points) to 49 s (2,436 irreducible k-points) on 4 vCPUs (AMD EPYC), summing to 92 s.", "Together these used 45 vCPU-minutes."]}}